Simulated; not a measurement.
{"material": "amorphous Ge₃₀As₆Te₆₄", "nominal_atomic_percent": {"As": 6.0, "Ge": 30.0, "Te": 64.0}, "how_its_cells_were_made": "A learned potential (a NEP) cooled 6 melts of about 100 atoms (starting temperature 1200 K) at 0.7 K/ps, under 0.3 GPa, and another, PET-MAD, annealed them. VASP, in r²SCAN+rVV10 without spin, then relaxed each glass's atoms and volume at 0 K. The melts were cooled under a load, which was chosen to bring six trial glasses near their measured densities. So fast a quench leaves more disorder than a real glass has, and the composition may really crystallise or unmix.", "cell": "Number 2 of 6. One cell's values scatter about the glass's.", "atoms_in_the_cell": {"As": 6, "Ge": 30, "Te": 64}, "structure": {"method": "A learned potential's quench, last relaxed in r²SCAN+rVV10 by our DFT code.", "cubic_cell_side_angstrom": 14.968, "positions_angstrom": {"As": [[12.84, 8.72, 13.49], [11.94, 7.67, 1.86], [4.84, 10.09, 8.75], [11.96, 5.77, 7.77], [4.85, 3.92, 6.59], [14.22, 13.06, 11.64]], "Ge": [[4.42, 11.71, 10.54], [14.18, 0.5, 6.37], [10.88, 14.59, 8.75], [12.83, 1.27, 11.79], [10.84, 10.1, 13.98], [3.79, 4.18, 13.46], [5.29, 13.39, 14.35], [8.06, 5.94, 8.66], [6.78, 12.88, 7.19], [5.4, 4.25, 1.81], [10.01, 6.62, 0.71], [8.64, 2.88, 0.72], [1.47, 8.42, 14.4], [3.94, 11.27, 6.75], [7.85, 3.47, 8.13], [8.0, 11.55, 0.92], [2.57, 8.7, 12.21], [13.12, 8.19, 5.09], [3.97, 14.89, 12.77], [12.33, 11.66, 10.75], [10.73, 9.68, 2.67], [1.8, 5.77, 1.52], [7.73, 9.74, 5.44], [6.94, 14.51, 11.08], [9.97, 9.44, 9.86], [1.45, 3.35, 7.18], [10.21, 5.21, 11.72], [2.59, 5.48, 9.62], [1.51, 13.42, 4.98], [4.74, 12.37, 3.09]], "Te": [[1.08, 7.36, 10.56], [11.84, 10.45, 4.87], [1.95, 11.55, 3.21], [12.46, 5.31, 10.35], [6.55, 1.98, 2.27], [10.57, 1.34, 2.07], [8.6, 3.2, 11.4], [7.81, 13.56, 2.73], [0.14, 12.74, 7.14], [8.43, 7.08, 11.1], [0.16, 0.37, 3.9], [5.41, 2.04, 13.14], [5.04, 8.14, 12.07], [11.29, 4.99, 14.08], [10.0, 11.59, 12.02], [1.81, 2.96, 9.78], [7.74, 14.25, 14.69], [0.57, 5.51, 3.8], [10.43, 2.86, 8.14], [11.14, 11.72, 1.02], [13.68, 7.83, 7.6], [2.24, 11.26, 11.86], [1.49, 0.13, 13.31], [2.95, 3.44, 1.24], [8.7, 5.09, 2.35], [10.39, 2.21, 5.39], [5.16, 11.05, 0.65], [2.18, 5.85, 7.07], [5.01, 5.52, 10.73], [0.39, 8.28, 3.76], [1.52, 10.28, 7.13], [0.12, 6.21, 14.55], [12.75, 9.04, 10.85], [9.92, 7.41, 7.5], [4.26, 14.34, 10.13], [3.91, 14.76, 1.47], [12.53, 3.3, 2.05], [8.14, 9.29, 2.75], [11.31, 11.8, 8.37], [14.46, 2.28, 0.36], [5.91, 6.91, 7.54], [7.14, 6.77, 5.02], [5.07, 9.9, 4.81], [4.78, 5.79, 3.87], [10.25, 1.07, 12.21], [11.43, 6.43, 4.1], [11.59, 14.73, 5.97], [6.02, 5.38, 14.54], [3.86, 13.86, 6.15], [8.63, 12.4, 5.32], [12.77, 14.26, 13.51], [14.19, 3.3, 12.76], [7.14, 2.88, 5.67], [3.07, 2.22, 5.49], [8.08, 14.75, 8.58], [8.81, 8.47, 14.2], [7.39, 10.63, 8.59], [1.61, 13.33, 0.77], [13.91, 3.15, 6.62], [3.17, 8.0, 1.4], [5.36, 2.88, 9.06], [6.53, 11.89, 12.05], [14.06, 14.96, 9.79], [14.65, 10.41, 14.37]]}}, "density": {"method": "The volume that VASP's r²SCAN+rVV10 gave after the learned potential's quench.", "known_error": "It was about 4% under the measured density in 32 chalcogenide glasses and films.", "g_per_cm3": 5.35}, "thermal_conductivity": {"method": "Calculated by the harmonic theory of Allen and Feldman, in r²SCAN+rVV10 without spin, by our plane-wave PAW DFT code. That relaxed the cell's atoms again at its volume, to 0.003 eV/Å, and found its force constants by perturbation theory, at 300 eV and Γ. They were interpolated to 4×4×4 wavevectors. The long-ranged forces of the Born charges are left out in this cell, where the filled and empty levels at that k-point, which may be a defect's, lie within 0.5 eV, and the levels there are smeared by 0.05 eV. A mode's diffusivity sums its couplings to the others by the heat flux, and we gave that sum's delta function a Gaussian's standard deviation of 0.29 meV, which is four spacings of the lower half of the modes. The modes have Bose–Einstein statistics, and the structure is frozen at every temperature. Anharmonicity, the long free paths of sound waves, any electrons' heat and a film's interfaces are left out.", "known_error": "It usually reads low, and it failed its check on changes. For about 35 chalcogenide glasses and films at room temperature, it gave a median of about 0.75 of the measured value, and 0.6 to 1.15 for eight in ten. Most bulk selenides read about 0.7, as did Ge₂Sb₂Te₅, the best-measured film, while one laboratory's films and two Te-rich glasses mostly read high. It followed the changes among bulk Ge–Ga–Se glasses, but among like tellurides it did worse than assuming none. Other temperatures are unchecked, and many such glasses soften or crystallise below 600 K.", "at_300_k_w_per_m_k": 0.129, "along_x_y_and_z_at_300_k_w_per_m_k": [0.134, 0.116, 0.138], "by_temperature_w_per_m_k": {"100 K": 0.122, "150 K": 0.126, "200 K": 0.128, "250 K": 0.129, "300 K": 0.129, "400 K": 0.13, "500 K": 0.13, "600 K": 0.13}}, "run_times": ["r²SCAN+rVV10 relaxation, perturbation theory and Allen–Feldman sums in our DFT code (100 atoms): 2,677 s on 16 vCPUs (AMD EPYC)."]}